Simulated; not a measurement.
{"formula": "ZrCoIrZn", "space_group": "F-43m", "property": "relaxed structure and formation energy", "method": {"name": "r²SCAN", "program": "dft", "known_error": "On magnetic metals in our tests, it missed measured formation enthalpies by 0.08 eV per atom and volumes by 2% on average. Its competing phases and elements may have used any of our builds. Put on one zero, their energies agreed within 0.13 meV per atom in nine of ten, but about one magnetic run in fifty ended in another state."}, "notes": ["A learned potential took the relaxation's first steps, and DFT finished it. No distortion of lower symmetry was looked for, except any that an order of spins or orbitals brings, so the crystal may be unstable against one.", "The values with spin–orbit coupling rest on a further run, with no atom moved and the spins started along c. All the others leave it out.", "The hull is built from a list of measured and predicted phases of these elements, in the same method. Most of those were relaxed by a learned potential and then loosely by DFT, which in a few left the potential's cell as it was.", "In our tests the cohesive energies of 22 transition metals missed by 0.4 eV per atom on average, and a compound carries its elements' errors in proportion.", "The states at the Fermi level are averaged over about 0.1 eV.", "Our list of phases has no other structure of this formula, so none was compared.", "r²SCAN puts the magnetic metals Cr, Fe and Co too low in energy beside many of their compounds, so one that has been made can seem unstable, most of all where that element is among its competing phases. In our tests, the formation energies of CoSb, Co₂P, Zr₂Co, HfCo₂, FeGe, FeSi and Cr₃Si lay about 0.1 to 0.2 eV per atom above measured ones, but those of Pt's alloys with Cr or Fe (CrPt₃, FePt, FePt₃ and Fe₃Pt) lay about as far below.", "r²SCAN can give a metal moments that are too large, or that the real one lacks, and can choose the wrong order."], "caution": "Some of these results are doubtful; see the notes after them.", "values": {"formation_energy_eV_per_atom": -0.486, "energy_above_hull_meV_per_atom": 122, "cohesive_energy_eV_per_atom": 5.24, "band_gap_eV": 0.0, "states_at_fermi_level_per_eV_per_atom": 0.35, "unenhanced_sommerfeld_coefficient_mJ_per_K2_per_mol_of_atoms": 0.82, "density_g_per_cm3": 11.31, "volume_Å3_per_atom": 14.97, "magnetic_order": "antiferromagnetic", "kind_of_order_is_decided_in_this_method": true, "net_moment_μB_per_formula_unit": 0.0, "formation_energy_with_spin_orbit_eV_per_atom": -0.477, "band_gap_with_spin_orbit_eV": 0.0, "states_at_fermi_level_with_spin_orbit_per_eV_per_atom": 0.34, "dimensions_of_bonding": 3, "is_polar": false, "nearest_neighbours_Å": {"Co–Zn": 2.69, "Zr–Co": 2.69, "Zr–Ir": 2.69}, "neighbours": {"Zr": "4 Co at 2.69 Å, 4 Ir at 2.69 Å and 6 Zn at 3.10 Å", "Co": "4 Zr at 2.69 Å, 4 Zn at 2.69 Å and 6 Ir at 3.10 Å", "Ir": "4 Zr at 2.69 Å, 4 Zn at 2.69 Å and 6 Co at 3.10 Å", "Zn": "4 Co at 2.69 Å, 4 Ir at 2.69 Å and 6 Zr at 3.10 Å"}, "lowest_mixture_of_other_formulas": [{"formula": "ZrIrZn", "space_group": "Cmcm", "share_of_atoms": 0.75, "formation_energy_eV_per_atom": -0.81, "structure_is_from": "Alexandria"}, {"formula": "Co", "share_of_atoms": 0.25}], "energy_above_that_mixture_meV_per_atom": 122}, "structure": {"cell": {"a": 6.21}, "sites": [["Zr", "4a", 0, 0, 0], ["Co", "4c", 0.25, 0.25, 0.25], ["Ir", "4d", 0.75, 0.75, 0.75], ["Zn", "4b", 0.5, 0.5, 0.5]], "relaxed_in": "r²SCAN", "before_relaxation": {"source": "a calculated one from the Open Quantum Materials Database", "space_group": "F-43m", "cell": {"a": 6.219}, "sites": [["Zr", "4a", 0, 0, 0], ["Co", "4c", 0.25, 0.25, 0.25], ["Ir", "4d", 0.75, 0.75, 0.75], ["Zn", "4b", 0.5, 0.5, 0.5]]}}, "notes_on_the_results": {"notes": ["The formation energy is relative to ω-Zr (lower in r²SCAN than its usual form), ferromagnetic fcc Co (lower in r²SCAN than its usual form), fcc Ir and hcp Zn.", "In its magnetic order, a distortion strains the crystal by up to 1.3%, which is averaged out in the structure that is given."]}, "run_times": {"relaxation_and_ground_state": ["The learned potential PET-OMat, first guess at the structure, which DFT may not use (4 atoms): 9 s on 4 vCPUs (AMD EPYC).", "r²SCAN single point, 6 runs: from 5 s (4 atoms, 9×9×9 k-mesh, light settings) to 27 s (8 atoms, 512 k-points, spin-polarised, light settings) on 4 vCPUs (Intel Xeon), summing to 78 s.", "r²SCAN single point, 4 runs (spin-polarised): from 8 s (16 atoms, 256 k-points, light settings) to 88 s (16 atoms, 1,024 k-points) on 16 vCPUs, summing to 3.2 min.", "r²SCAN relaxation (4 atoms, 9×9×9 k-mesh, spin-polarised, 5 steps): 14 s on 4 vCPUs (Intel Xeon).", "r²SCAN relaxation, 5 runs (spin-polarised): from 8 s (4 atoms, 15×15×15 k-mesh, 4 steps) to 3.1 min (16 atoms, 1,024 k-points, 4 steps) on 16 vCPUs, summing to 4.6 min.", "r²SCAN single point with band energies (16 atoms, 1,024 k-points, bands at 100 k-points, spin-polarised): 2.5 min on 16 vCPUs (Intel Xeon).", "r²SCAN single point with density of states (16 atoms, 75 k-points, 600-point k-mesh for the density of states, spin-polarised): 20 s on 16 vCPUs (AMD EPYC).", "r²SCAN+SOC single point with density of states (16 atoms, 75 k-points, 600-point k-mesh for the density of states): 64 s on 16 vCPUs (Intel Xeon).", "Together these used 3.3 vCPU-hours."]}}